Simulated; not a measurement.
{"formula": "Mn2Pt5Sn", "space_group": "Pbam", "property": "electric field gradients and quadrupole couplings", "method": {"name": "r²SCAN", "program": "dft", "known_error": "These runs use the DFT code's usual PAW data, as the ground state did."}, "notes": ["The gradients are for atoms at rest. Vzz is the tensor's principal value of largest size. A coupling is the size of eQVzz/h, for the isotope's tabulated quadrupole moment Q (Stone, IAEA, INDC(NDS)-0833, 2021). A site's number counts its element's sites in the structure's order.", "Spin–orbit coupling is left out, which can move the gradients at and beside Pt and Sn. In our tests it moved some heavy elements' by next to nothing, and Bi's in Bi₂Se₃ by over half.", "The remaining notes are on the crystal's structure and ground state.", "A non-collinear magnetic order, of which none was calculated, may be lower.", "r²SCAN can give a metal moments that are too large, or that the real one lacks, and can choose the wrong order."], "caution": "Some of these results are doubtful; see the notes after them.", "structure": {"cell": {"a": 5.59, "b": 11.059, "c": 4.056}, "sites": [["Mn", "4g", 0.2041, 0.1375, 0], ["Pt", "2b", 0, 0, 0.5], ["Pt", "4g", 0.2231, 0.3821, 0], ["Pt", "4h", 0.0381, 0.7467, 0.5], ["Sn", "2d", 0, 0.5, 0.5]], "relaxed_in": "r²SCAN", "starting_structure": "a calculated one from the Alexandria database"}, "values": {"sites": {"Mn": {"Vzz_1e21_V_per_m2": -1.54, "asymmetry": 0.85, "isotope": "55Mn", "quadrupole_coupling_size_MHz": 12.3, "highest_NQR_line_MHz": 3.34}, "Pt1": {"Vzz_1e21_V_per_m2": 15.2, "asymmetry": 0.1, "Vzz_axis": "at 53° to its shortest bond (to Mn)"}, "Pt2": {"Vzz_1e21_V_per_m2": 9.88, "asymmetry": 0.21}, "Pt3": {"Vzz_1e21_V_per_m2": -6.51, "asymmetry": 0.7}, "Sn": {"Vzz_1e21_V_per_m2": 6.95, "asymmetry": 0.42}}}, "ground_state": {"method": "r²SCAN", "program": "dft", "energy_above_hull_meV_per_atom": 9, "magnetic_order": "antiferromagnetic"}, "notes_on_the_results": {"notes": ["By Löwdin's projections in the DFT code, Pt1's d orbitals hold 9.13 electrons, and dxy + dx²−y² − (dxz + dyz)/2 − dz² is 0.00, with z along the axis of Vzz; Pt2's d orbitals hold 9.12 electrons, and dxy + dx²−y² − (dxz + dyz)/2 − dz² is −0.02, with z along the axis of Vzz; Pt3's d orbitals hold 9.11 electrons, and dxy + dx²−y² − (dxz + dyz)/2 − dz² is +0.03, with z along the axis of Vzz. These counts move charge from anions to cations, so they compare only between sites with like neighbours, and to about 0.03 electron. A positive imbalance makes Vzz more positive, but uneven p orbitals, which aren't counted, often outweigh it.", "The gradient at Pt1, Pt2 and Pt3 is what is left of large parts that cancel.", "At Mn and Sn, a coarser mesh of k-points may change the gradient by up to a quarter, or by 0.04 × 10²¹ V/m² where it is small.", "We haven't compared a gradient at Pt1, Pt2 and Pt3 with measurement, so the known error doesn't cover it.", "The gradients are those of the magnetic state, whose order, uneven filling of the orbitals or slight distortion can give a site a gradient or an asymmetry that the structure's symmetry forbids. Where it makes a site's atoms differ, the largest is given. Vzz runs from +14.5 to +15.2 at Pt1 and from +9.27 to +9.88 at Pt2. An NQR line leaves out the hyperfine field of that order, which would split it.", "Where the asymmetry is near 1, Vzz's sign and axis say little."]}, "run_times": {"this_property": ["r²SCAN single point with electric field gradients (32 atoms, 216 k-points, spin-polarised): 8.6 min on 16 vCPUs (Intel Xeon).", "r²SCAN single point with electric field gradients on a coarser k-mesh as a check, 3 runs (32 atoms, 120 k-points, spin-polarised): 2.4 to 4.8 min each on 16 vCPUs (Intel Xeon), summing to 9.8 min.", "r²SCAN search for the lowest filling of the orbitals with electric field gradients on a coarser k-mesh as a check (32 atoms, 120 k-points, spin-polarised): 4.8 min on 16 vCPUs (Intel Xeon).", "r²SCAN single point (32 atoms, 192 k-points, spin-polarised): 3.4 min on 16 vCPUs (Intel Xeon).", "Together these used 7.1 vCPU-hours."]}}